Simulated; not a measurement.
{"formula": "CaCdSiO4", "space_group": "Pnma", "property": "relaxed structure and formation energy", "method": {"name": "r²SCAN", "program": "dft", "known_error": "On oxides and halides in our tests, it missed measured formation enthalpies by 0.07 eV per atom and volumes by 1% on average. Its competing phases and elements may have used any of our builds. Put on one zero, their energies agreed within 0.13 meV per atom in nine of ten, but about one magnetic run in fifty ended in another state."}, "notes": ["A learned potential took the relaxation's first steps, and DFT finished it. No distortion of lower symmetry was looked for, except any that an order of spins or orbitals brings, so the crystal may be unstable against one.", "The hull is built from a list of measured and predicted phases of these elements, in the same method. Most of those were relaxed by a learned potential and then loosely by DFT, which in a few left the potential's cell as it was.", "A label such as O1 counts that element's sites, in the structure's order.", "The formation energy is relative to fcc Ca, hcp Cd, diamond Si and O₂ molecules.", "Our list of phases has no other structure of this formula, so none was compared.", "The gap in r²SCAN is typically 20 to 30% too narrow, by our tests."], "structure": {"cell": {"a": 11.283, "b": 6.632, "c": 5.045}, "sites": [["Ca", "4c", 0.2208, 0.25, 0.4883], ["Cd", "4a", 0, 0, 0], ["Si", "4c", 0.4055, 0.25, 0.9248], ["O", "4c", 0.041, 0.25, 0.7036], ["O", "4c", 0.4066, 0.25, 0.2474], ["O", "8d", 0.1604, 0.5525, 0.2951]], "relaxed_in": "r²SCAN", "before_relaxation": {"source": "a guess, made by putting other elements into another crystal's structure, and relaxing or resizing it with learned potentials", "space_group": "Pnma", "cell": {"a": 11.348, "b": 6.611, "c": 5.035}, "sites": [["Ca", "4c", 0.2206, 0.25, 0.4888], ["Cd", "4a", 0, 0, 0], ["Si", "4c", 0.4049, 0.25, 0.9237], ["O", "4c", 0.0403, 0.25, 0.702], ["O", "4c", 0.4045, 0.25, 0.2466], ["O", "8d", 0.1601, 0.5521, 0.2919]]}}, "values": {"formation_energy_eV_per_atom": -2.716, "energy_above_hull_meV_per_atom": 0, "cohesive_energy_eV_per_atom": 5.46, "band_gap_eV": 3.15, "gap_is_direct": true, "least_direct_gap_eV": 3.15, "density_g_per_cm3": 4.3, "volume_Å3_per_atom": 13.48, "magnetic_order": "none", "dimensions_of_bonding": 3, "is_polar": false, "nearest_neighbours_Å": {"Si–O": 1.63, "Cd–O": 2.28, "Ca–O": 2.3}, "neighbours": {"Ca": "6 O at 2.30 to 2.43 Å [CaO₆ octahedron, angles 65 to 119°]", "Cd": "6 O (2 at 2.28, 2 at 2.34 and 2 at 2.37 Å) [CdO₆ octahedron, angles 69 to 111°]", "Si": "4 O (1 at 1.63, 2 at 1.64 and 1 at 1.66 Å) [SiO₄ tetrahedron, angles 105 to 114°]", "O1": "1 Si at 1.66 Å, 2 Cd at 2.28 Å and 1 Ca at 2.30 Å", "O2": "1 Si at 1.63 Å, 2 Cd at 2.34 Å and 1 Ca at 2.42 Å", "O3": "1 Si at 1.64 Å, 2 Ca at 2.33 and 2.43 Å and 1 Cd at 2.37 Å"}, "shortest_distances_of_other_pairs_Å": {"Cd–Si": 2.91, "Ca–Si": 3.03, "Cd–Cd": 3.32, "Ca–Cd": 3.56}, "lowest_mixture_of_other_formulas": [{"formula": "Ca8Si5O18", "space_group": "Pbcn", "share_of_atoms": 0.554, "formation_energy_eV_per_atom": -3.312, "structure_is_from": "the Materials Project"}, {"formula": "Cd2SiO4", "space_group": "Fddd", "share_of_atoms": 0.375, "formation_energy_eV_per_atom": -2.073, "structure_is_from": "the Materials Project"}, {"formula": "CdO", "space_group": "Fm-3m", "share_of_atoms": 0.071, "formation_energy_eV_per_atom": -1.257, "structure_is_from": "the Materials Project"}], "energy_above_that_mixture_meV_per_atom": -15}, "notes_on_the_results": {"notes": ["Through its 6 O, Ca shares edges with 2 Cd and 1 Si, and corners with 4 Ca (Ca–O–Ca 125°), 4 Cd and 4 Si. Through its 6 O, Cd shares edges with 2 Ca, 2 Cd and 2 Si, and corners with 4 Ca and 2 Si. Through its 4 O, Si shares edges with 1 Ca and 2 Cd, and corners with 4 Ca and 2 Cd.", "The relaxed crystal is itself among the listed phases, one built by analogy with a form of CaMgSiO₄.", "No moments survive from a start with parallel spins.", "The band gap is direct, at Γ."]}, "run_times": {"relaxation_and_ground_state": ["The learned potential PET-MAD, first guess at the structure, which DFT may not use (28 atoms): 12 s on 4 vCPUs (Intel Xeon).", "r²SCAN single point (28 atoms, 24 k-points, spin-polarised): 31 s on 4 vCPUs (Intel Xeon).", "r²SCAN single point (28 atoms, 108 k-points): 16 s on 16 vCPUs (Intel Xeon).", "r²SCAN relaxation (28 atoms, 24 k-points, 5 steps): 5 s on 16 vCPUs (AMD EPYC).", "r²SCAN single point with band energies (28 atoms, 24 k-points, bands at 63 k-points): 27 s on 16 vCPUs (Intel Xeon).", "r²SCAN single point with band energies (28 atoms, 24 k-points, bands at 4 k-points): 15 s on 4 vCPUs (Intel Xeon).", "Together these used 17 vCPU-minutes."]}}